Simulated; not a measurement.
{"material": "ScNi on CdSe(0001)", "family": "metallic compounds on III–V and II–VI semiconductors", "design": {"semiconductor": "CdSe", "face": "(0001)", "contact": "ScNi"}, "name": "ScNi on CdSe(0001)", "semiconductor": "CdSe", "semiconductor_face": "(0001)", "contact": "ScNi", "contact_structure": "relaxed from COD 1523178", "contact_space_group": "Pm-3m", "spin": "none, so any magnetic order is left out", "terminating_element": null, "segregated_element": null, "method": "Periodic cells of alternating semiconductor and contact, each with two interfaces and its own orientation of the contact, which takes the strain. The learned potential PET-MAD chose each cell's endings and arrangement. Our DFT code then relaxed all but the semiconductor's middle in r²SCAN (PAW, 480 eV). A barrier joins r²SCAN's Fermi level to the bulk's HSE06 band edges through the electrostatic potential in that middle, with spin–orbit coupling in the valence edge. It is the named face's, and the interface energy is the mean of that face's and the opposite one's. The interface energy is against the bulk semiconductor and the strained contact, whose strain energy is the learned potential's, at the chemical potentials given, which are in the middle of any range that is left free, and against the pure element for any added atoms. That with no reservoir has each cell at the potentials that favour it least, of those that the two crystals allow. A relaxation has settled once its forces are under 0.12 eV/Å and the next step promises under 0.03 eV, or once they are under 0.35 eV/Å and two steps have gained under 0.03 eV.", "check_against_measurements": {"summary": "This method failed its comparison with measurements on such contacts. Against 47 published barriers of cleanly laid contacts on III–V crystals, nearly all pure metals and two on an antimony-covered face, it was 0.30 eV off (root mean square), and 0.19 eV too low on average. The difference between two contacts on one crystal was 0.22 eV off, which is worse than the 0.17 eV of predicting none, though the difference between two semiconductors under one metal did beat that. These compounds, the ordered alloys and interface energies are unchecked. So these values are this method's, and aren't known to be a real contact's.", "properties": {}}, "notes": ["on this polar face the barrier is rough, as the potential's slope in the semiconductor's middle is followed in a straight line to the face", "every interface is clean and at 0 K; the search lets the outer 3 to 4 Å of each crystal mix, which for a reactive metal can take up most or all of the contact, as that may be only 11 Å thick", "the search is short and can miss the lowest arrangement, and the barriers have no image lowering or band bending", "the k-mesh is shifted to leave out the zone's centre, so states at a band's very edge aren't sampled; a negative barrier means that the Fermi level lies in the band, and its size is rough", "VASP supplied the band edges' small steps from the k-mesh to the true extrema, and the spin–orbit shift", "the search could add or remove outer atoms, so the element that meets the contact needn't be the one that usually ends this face", "the comparison with measurements above has no II–VI crystal; in a separate one, electron barriers on ZnS, ZnTe and CdTe were nearly 0.4 eV too low"], "caution": "Some of these results are doubtful; see the notes after them.", "electron_barrier_eV": -0.33, "hole_barrier_eV": 1.75, "hse06_band_gap_eV": 1.41, "interface_energy_J_per_m2": -1.02, "interface_energy_with_no_reservoir_J_per_m2": -0.16, "values_are": "means over the cells", "cells_without_a_result": 0, "barrier_standard_error_eV": 0.1, "barrier_standard_error_is": "from the 0.14 eV by which such a contact's cells usually scatter", "chemical_potentials_against_the_elements_eV": {"Cd": -0.76, "Se": -0.76, "Sc": -0.49, "Ni": -0.49}, "cells": [{"contact_face": "(111)", "contact_strains_percent": [-2.3, -2.3], "area_angstrom2": 49.1, "formula": "Cd21Ni18Sc22Se26", "electron_barrier_eV": -0.31, "hole_barrier_eV": 1.73, "interface_energy_J_per_m2": -1.1, "rough_electron_barrier_at_the_opposite_face_eV": -0.24, "k_mesh": [4, 4, 1], "largest_force_eV_per_angstrom": 0.066, "relaxation_settled": true, "thickest_mixed_layer_angstrom": 3.4, "contact_atoms": 40, "contact_atoms_over_3.6_angstrom_from_the_semiconductors": 23, "structure_from_the_learned_potential": {"lattice_angstrom": [[0.0, 7.528, 0.0], [-6.519, -3.764, 0.0], [0.21, 2.186, 40.332]], "species": ["Ni", "Ni", "Ni", "Sc", "Sc", "Sc", "Ni", "Ni", "Ni", "Se", "Sc", "Se", "Sc", "Sc", "Se", "Se", "Cd", "Sc", "Cd", "Cd", "Se", "Se", "Se", "Cd", "Cd", "Cd", "Se", "Se", "Se", "Cd", "Cd", "Cd", "Se", "Se", "Se", "Cd", "Cd", "Cd", "Se", "Se", "Se", "Cd", "Cd", "Cd", "Se", "Se", "Se", "Cd", "Cd", "Cd", "Se", "Se", "Se", "Cd", "Cd", "Cd", "Se", "Se", "Se", "Se", "Sc", "Sc", "Sc", "Ni", "Ni", "Ni", "Sc", "Sc", "Sc", "Ni", "Ni", "Ni", "Sc", "Sc", "Sc", "Ni", "Ni", "Ni", "Sc", "Sc", "Sc", "Ni", "Ni", "Ni", "Sc", "Sc", "Sc"], "cartesian_positions_angstrom": [[-1.203, 5.564, -18.737], [-5.611, -1.884, -18.683], [-3.42, 1.982, -18.263], [-1.444, 0.378, -17.563], [-3.318, 4.755, -17.322], [-5.597, 0.498, -17.236], [-1.386, 2.926, -16.852], [-5.204, 3.028, -16.788], [-6.056, -2.397, -16.387], [-3.316, -0.533, -15.618], [-3.152, 2.152, -15.229], [-0.968, 4.218, -14.889], [-0.268, 6.805, -14.695], [-5.587, -1.517, -14.237], [-4.507, 3.495, -13.213], [-1.358, 1.328, -13.036], [-3.003, -0.976, -12.55], [-1.937, 3.786, -12.288], [-5.368, 0.178, -11.73], [-0.354, 6.32, -11.466], [-2.164, 3.784, -9.559], [-6.496, 3.808, -9.209], [-4.312, 0.059, -9.219], [-6.537, -1.14, -8.397], [-2.151, 6.245, -8.383], [-4.289, 2.569, -8.388], [-6.519, -1.255, -5.757], [-2.173, 6.273, -5.757], [-4.346, 2.509, -5.757], [-4.346, 0.0, -4.877], [0.0, 0.0, -4.877], [-2.173, 3.764, -4.877], [-4.346, 0.0, -2.212], [0.0, 0.0, -2.212], [-2.173, 3.764, -2.212], [-6.519, -1.255, -1.332], [-2.173, 6.273, -1.332], [-4.346, 2.509, -1.332], [-6.519, -1.255, 1.332], [-2.173, 6.273, 1.332], [-4.346, 2.509, 1.332], [-4.346, 0.0, 2.212], [0.0, 0.0, 2.212], [-2.173, 3.764, 2.212], [-4.346, 0.0, 4.877], [0.0, 0.0, 4.877], [-2.173, 3.764, 4.877], [-6.519, -1.255, 5.757], [-2.173, 6.273, 5.757], [-4.346, 2.509, 5.757], [-6.496, -1.344, 8.506], [-2.351, 6.362, 8.341], [-4.265, 2.518, 8.537], [-2.062, 3.878, 9.212], [-4.447, 0.038, 9.491], [-6.586, 3.599, 9.181], [-0.607, 5.329, 11.186], [-3.563, -0.689, 12.159], [-4.655, 3.107, 12.692], [-0.853, 2.23, 12.4], [-0.954, -0.242, 13.091], [-2.472, 4.416, 12.927], [-5.648, 0.503, 13.181], [-3.072, -0.866, 14.552], [-5.6, 2.634, 14.791], [-0.948, 2.941, 14.662], [-3.171, 1.714, 14.989], [-5.256, -2.312, 14.944], [-1.133, 5.288, 15.645], [-5.324, 0.21, 15.929], [-3.29, 4.036, 16.285], [-0.962, 0.367, 15.973], [-5.37, 2.681, 17.271], [-1.059, 2.734, 17.195], [-3.212, -0.738, 17.139], [-3.203, 1.63, 18.261], [-5.336, -2.234, 17.577], [-1.096, 5.292, 18.305], [-0.927, 0.338, 19.017], [-3.338, 4.204, 19.008], [-5.428, 0.129, 19.022], [-5.481, 2.722, 20.112], [-1.114, 2.794, 20.017], [-3.183, -0.831, 20.099], [-3.308, 1.658, 20.812], [-5.306, -2.256, 21.026], [-1.127, 5.248, 20.932]]}, "structure_relaxed_in_r2scan": {"lattice_angstrom": [[0.0, 7.528, 0.0], [-6.519, -3.764, 0.0], [0.2, 2.196, 40.331]], "species": ["Ni", "Ni", "Ni", "Sc", "Sc", "Sc", "Ni", "Ni", "Ni", "Se", "Sc", "Se", "Sc", "Sc", "Se", "Se", "Cd", "Sc", "Cd", "Cd", "Se", "Se", "Se", "Cd", "Cd", "Cd", "Se", "Se", "Se", "Cd", "Cd", "Cd", "Se", "Se", "Se", "Cd", "Cd", "Cd", "Se", "Se", "Se", "Cd", "Cd", "Cd", "Se", "Se", "Se", "Cd", "Cd", "Cd", "Se", "Se", "Se", "Cd", "Cd", "Cd", "Se", "Se", "Se", "Se", "Sc", "Sc", "Sc", "Ni", "Ni", "Ni", "Sc", "Sc", "Sc", "Ni", "Ni", "Ni", "Sc", "Sc", "Sc", "Ni", "Ni", "Ni", "Sc", "Sc", "Sc", "Ni", "Ni", "Ni", "Sc", "Sc", "Sc"], "cartesian_positions_angstrom": [[-1.189, 5.563, -18.695], [-5.618, -1.92, -18.691], [-3.419, 2.022, -18.289], [-1.394, 0.42, -17.546], [-3.349, 4.725, -17.325], [-5.622, 0.514, -17.254], [-1.427, 2.928, -16.838], [-5.238, 3.032, -16.781], [-6.024, -2.339, -16.386], [-3.341, -0.538, -15.679], [-3.199, 2.156, -15.217], [-0.991, 4.244, -14.876], [-0.184, 6.798, -14.721], [-5.619, -1.498, -14.251], [-4.504, 3.506, -13.175], [-1.376, 1.335, -13.047], [-3.001, -0.959, -12.659], [-1.92, 3.79, -12.316], [-5.372, 0.145, -11.702], [-0.355, 6.297, -11.508], [-2.18, 3.779, -9.534], [-6.508, 3.806, -9.21], [-4.319, 0.039, -9.19], [-6.559, -1.154, -8.421], [-2.152, 6.236, -8.412], [-4.304, 2.568, -8.416], [-6.519, -1.255, -5.757], [-2.173, 6.273, -5.757], [-4.346, 2.509, -5.757], [-4.346, 0.0, -4.877], [0.0, 0.0, -4.877], [-2.173, 3.764, -4.877], [-4.346, 0.0, -2.212], [0.0, 0.0, -2.212], [-2.173, 3.764, -2.212], [-6.519, -1.255, -1.332], [-2.173, 6.273, -1.332], [-4.346, 2.509, -1.332], [-6.519, -1.255, 1.332], [-2.173, 6.273, 1.332], [-4.346, 2.509, 1.332], [-4.346, 0.0, 2.212], [0.0, 0.0, 2.212], [-2.173, 3.764, 2.212], [-4.346, 0.0, 4.877], [0.0, 0.0, 4.877], [-2.173, 3.764, 4.877], [-6.519, -1.255, 5.757], [-2.173, 6.273, 5.757], [-4.346, 2.509, 5.757], [-6.5, -1.34, 8.47], [-2.379, 6.386, 8.313], [-4.274, 2.522, 8.501], [-2.073, 3.891, 9.206], [-4.47, 0.05, 9.566], [-6.598, 3.609, 9.201], [-0.574, 5.316, 11.103], [-3.526, -0.698, 12.128], [-4.665, 3.128, 12.677], [-0.826, 2.243, 12.375], [-0.937, -0.25, 13.068], [-2.445, 4.409, 12.916], [-5.632, 0.518, 13.165], [-3.105, -0.842, 14.546], [-5.574, 2.609, 14.806], [-0.941, 2.912, 14.652], [-3.162, 1.699, 15.016], [-5.248, -2.324, 14.941], [-1.13, 5.294, 15.603], [-5.314, 0.188, 15.887], [-3.294, 4.024, 16.274], [-0.951, 0.372, 15.938], [-5.378, 2.683, 17.28], [-1.075, 2.746, 17.192], [-3.231, -0.778, 17.124], [-3.22, 1.609, 18.271], [-5.365, -2.243, 17.552], [-1.107, 5.288, 18.305], [-0.976, 0.333, 19.038], [-3.333, 4.195, 18.998], [-5.427, 0.127, 19.03], [-5.446, 2.718, 20.107], [-1.123, 2.817, 20.035], [-3.186, -0.84, 20.144], [-3.294, 1.652, 20.845], [-5.332, -2.275, 21.012], [-1.097, 5.266, 20.936]]}}, {"contact_face": "(100)", "contact_strains_percent": [1.5, -2.3], "area_angstrom2": 98.1, "formula": "Cd42Ni40Sc49Se49", "electron_barrier_eV": -0.35, "hole_barrier_eV": 1.77, "interface_energy_J_per_m2": -0.95, "rough_electron_barrier_at_the_opposite_face_eV": -0.51, "depth_of_the_deepest_atom_whose_bonding_differs_from_the_bulks_angstrom": 4.5, "k_mesh": [4, 2, 1], "largest_force_eV_per_angstrom": 0.103, "relaxation_settled": true, "thickest_mixed_layer_angstrom": 4.3, "contact_atoms": 89, "contact_atoms_over_3.6_angstrom_from_the_semiconductors": 55, "structure_from_the_learned_potential": {"lattice_angstrom": [[-8.692, 0.0, 0.0], [2.173, -11.292, 0.0], [4.32, -0.658, 40.732]], "species": ["Sc", "Sc", "Sc", "Sc", "Sc", "Sc", "Sc", "Sc", "Sc", "Sc", "Ni", "Ni", "Ni", "Ni", "Ni", "Ni", "Ni", "Ni", "Ni", "Ni", "Se", "Sc", "Sc", "Sc", "Sc", "Sc", "Sc", "Sc", "Sc", "Sc", "Se", "Se", "Cd", "Se", "Cd", "Se", "Se", "Cd", "Cd", "Cd", "Cd", "Sc", "Se", "Se", "Se", "Se", "Se", "Se", "Cd", "Cd", "Cd", "Cd", "Cd", "Cd", "Se", "Se", "Se", "Se", "Se", "Se", "Cd", "Cd", "Cd", "Cd", "Cd", "Cd", "Se", "Se", "Se", "Se", "Se", "Se", "Cd", "Cd", "Cd", "Cd", "Cd", "Cd", "Se", "Se", "Se", "Se", "Se", "Se", "Cd", "Cd", "Cd", "Cd", "Cd", "Cd", "Se", "Se", "Se", "Se", "Se", "Se", "Cd", "Cd", "Cd", "Cd", "Cd", "Cd", "Se", "Se", "Se", "Se", "Se", "Se", "Cd", "Cd", "Cd", "Cd", "Cd", "Cd", "Se", "Se", "Se", "Se", "Se", "Se", "Se", "Sc", "Sc", "Sc", "Sc", "Sc", "Sc", "Sc", "Sc", "Sc", "Ni", "Ni", "Ni", "Ni", "Ni", "Ni", "Ni", "Ni", "Ni", "Ni", "Sc", "Sc", "Sc", "Sc", "Sc", "Sc", "Sc", "Sc", "Sc", "Sc", "Ni", "Ni", "Ni", "Ni", "Ni", "Ni", "Ni", "Ni", "Ni", "Ni", "Sc", "Sc", "Sc", "Sc", "Sc", "Sc", "Sc", "Sc", "Sc", "Sc", "Ni", "Ni", "Ni", "Ni", "Ni", "Ni", "Ni", "Ni", "Ni", "Ni"], "cartesian_positions_angstrom": [[-2.169, -3.654, -17.933], [-0.026, -5.923, -17.883], [-0.012, -1.411, -17.859], [-4.383, -5.915, -17.894], [-4.372, -1.322, -17.786], [-4.444, -10.423, -17.796], [0.116, -10.358, -17.697], [-6.602, -3.77, -17.735], [-2.29, -8.055, -17.731], [-6.45, -8.112, -17.721], [-2.15, -10.123, -16.453], [-4.326, -3.871, -16.395], [-6.754, -1.568, -16.367], [-0.004, -8.08, -16.354], [-0.147, -3.616, -16.291], [-1.969, -1.541, -16.302], [-2.202, -5.618, -16.236], [-4.406, -8.582, -15.997], [-6.511, -5.87, -15.95], [-6.455, -10.735, -15.927], [-4.246, -1.685, -15.135], [-0.114, -5.845, -14.812], [-4.255, -6.102, -14.802], [-3.925, -10.953, -14.634], [-0.279, -10.986, -14.557], [-6.764, -8.485, -14.599], [-1.846, -8.376, -14.54], [0.052, -1.6, -14.491], [-6.15, -3.429, -14.426], [-2.442, -3.503, -14.393], [-4.246, -8.494, -13.521], [0.108, -4.019, -12.904], [-6.632, -6.004, -12.904], [-4.337, -4.473, -12.572], [1.942, -10.547, -12.33], [-6.731, -1.171, -12.478], [-1.954, -1.432, -12.473], [-2.137, -6.246, -12.357], [0.014, -8.175, -12.155], [-1.932, -10.564, -12.032], [-5.88, -8.051, -11.241], [0.047, -2.384, -10.812], [-2.025, -3.733, -9.482], [-6.636, -3.691, -9.456], [-0.017, -0.06, -9.395], [-2.174, -11.274, -9.409], [-0.005, -7.588, -9.372], [-4.309, -7.463, -9.242], [-6.553, -8.738, -8.314], [0.012, -5.08, -8.372], [-2.122, -8.842, -8.377], [-4.356, -4.887, -8.442], [-6.458, -1.232, -8.374], [-2.245, -1.265, -8.38], [-6.519, -8.782, -5.757], [0.0, -5.018, -5.757], [-2.173, -8.782, -5.757], [-4.346, -5.018, -5.757], [-6.519, -1.255, -5.757], [-2.173, -1.255, -5.757], [-4.346, -7.528, -4.877], [-6.519, -3.764, -4.877], [0.0, -7.528, -4.877], [-2.173, -3.764, -4.877], [-4.346, 0.0, -4.877], [0.0, 0.0, -4.877], [-4.346, -7.528, -2.212], [-6.519, -3.764, -2.212], [0.0, -7.528, -2.212], [-2.173, -3.764, -2.212], [-4.346, 0.0, -2.212], [0.0, 0.0, -2.212], [-6.519, -8.782, -1.332], [0.0, -5.018, -1.332], [-2.173, -8.782, -1.332], [-4.346, -5.018, -1.332], [-6.519, -1.255, -1.332], [-2.173, -1.255, -1.332], [-6.519, -8.782, 1.332], [0.0, -5.018, 1.332], [-2.173, -8.782, 1.332], [-4.346, -5.018, 1.332], [-6.519, -1.255, 1.332], [-2.173, -1.255, 1.332], [-4.346, -7.528, 2.212], [-6.519, -3.764, 2.212], [0.0, -7.528, 2.212], [-2.173, -3.764, 2.212], [-4.346, 0.0, 2.212], [0.0, 0.0, 2.212], [-4.346, -7.528, 4.877], [-6.519, -3.764, 4.877], [0.0, -7.528, 4.877], [-2.173, -3.764, 4.877], [-4.346, 0.0, 4.877], [0.0, 0.0, 4.877], [-6.519, -8.782, 5.757], [0.0, -5.018, 5.757], [-2.173, -8.782, 5.757], [-4.346, -5.018, 5.757], [-6.519, -1.255, 5.757], [-2.173, -1.255, 5.757], [-6.456, -8.812, 8.411], [-0.058, -4.99, 8.473], [-2.195, -8.803, 8.433], [-4.33, -5.063, 8.514], [-6.516, -1.332, 8.46], [-2.158, -1.181, 8.383], [0.023, -7.54, 9.072], [-4.327, -7.574, 9.357], [0.033, -0.014, 9.294], [-4.36, -0.028, 9.25], [-2.219, -3.674, 9.303], [-6.526, -3.836, 9.328], [0.238, -8.175, 11.658], [-2.381, -2.535, 11.772], [-8.589, -0.125, 11.987], [-2.316, -11.181, 11.951], [-6.556, -4.125, 12.044], [-4.574, -8.373, 12.095], [-2.22, -6.086, 12.292], [-1.98, -8.63, 13.132], [-2.219, -0.237, 13.379], [0.362, -5.947, 13.297], [-4.807, -2.35, 13.389], [0.417, -2.391, 13.5], [-4.79, -6.008, 13.412], [-6.796, -8.876, 13.464], [-4.361, -10.843, 13.594], [-2.221, -4.025, 13.809], [-4.339, -8.395, 14.671], [-2.32, -6.535, 14.807], [-2.137, -11.147, 15.098], [-0.104, -9.194, 15.063], [-6.522, -1.643, 15.131], [-6.581, -6.807, 15.103], [2.056, -11.222, 15.121], [-0.225, -4.318, 15.258], [-4.224, -4.209, 15.273], [-2.156, -1.967, 15.313], [-6.576, -4.313, 16.259], [-2.319, -8.814, 16.432], [-0.11, -6.702, 16.433], [-4.37, -6.571, 16.572], [-6.492, -8.884, 16.604], [-4.395, -2.015, 16.644], [0.007, -2.052, 16.685], [-0.045, -11.084, 16.721], [-4.381, -10.994, 16.727], [-2.213, -4.374, 16.854], [-2.207, -2.053, 18.29], [-0.073, -8.827, 18.158], [-2.24, -11.06, 18.288], [-6.543, -1.968, 18.224], [0.028, -4.389, 18.094], [-2.207, -6.692, 18.236], [-4.383, -8.837, 18.308], [2.162, -11.067, 18.312], [-4.45, -4.297, 18.179], [-6.608, -6.563, 18.062], [-4.39, -2.054, 19.776], [-2.219, -8.84, 19.755], [-4.405, -11.079, 19.876], [-0.034, -2.067, 19.8], [-2.196, -4.331, 19.858], [-4.408, -6.567, 19.703], [-6.567, -8.804, 19.797], [-0.017, -11.103, 19.825], [-6.586, -4.299, 19.621], [-0.036, -6.566, 19.673], [-2.176, -2.127, 21.377], [-0.068, -8.803, 21.242], [-2.209, -11.025, 21.302], [-6.601, -2.031, 21.364], [-0.075, -4.275, 21.411], [-2.224, -6.624, 21.286], [-4.376, -8.818, 21.422], [2.152, -11.017, 21.462], [-4.398, -4.355, 21.231], [-6.573, -6.537, 21.277]]}, "structure_relaxed_in_r2scan": {"lattice_angstrom": [[-8.692, 0.0, 0.0], [2.173, -11.292, 0.0], [4.295, -0.664, 40.714]], "species": ["Sc", "Sc", "Sc", "Sc", "Sc", "Sc", "Sc", "Sc", "Sc", "Sc", "Ni", "Ni", "Ni", "Ni", "Ni", "Ni", "Ni", "Ni", "Ni", "Ni", "Se", "Sc", "Sc", "Sc", "Sc", "Sc", "Sc", "Sc", "Sc", "Sc", "Se", "Se", "Cd", "Se", "Cd", "Se", "Se", "Cd", "Cd", "Cd", "Cd", "Sc", "Se", "Se", "Se", "Se", "Se", "Se", "Cd", "Cd", "Cd", "Cd", "Cd", "Cd", "Se", "Se", "Se", "Se", "Se", "Se", "Cd", "Cd", "Cd", "Cd", "Cd", "Cd", "Se", "Se", "Se", "Se", "Se", "Se", "Cd", "Cd", "Cd", "Cd", "Cd", "Cd", "Se", "Se", "Se", "Se", "Se", "Se", "Cd", "Cd", "Cd", "Cd", "Cd", "Cd", "Se", "Se", "Se", "Se", "Se", "Se", "Cd", "Cd", "Cd", "Cd", "Cd", "Cd", "Se", "Se", "Se", "Se", "Se", "Se", "Cd", "Cd", "Cd", "Cd", "Cd", "Cd", "Se", "Se", "Se", "Se", "Se", "Se", "Se", "Sc", "Sc", "Sc", "Sc", "Sc", "Sc", "Sc", "Sc", "Sc", "Ni", "Ni", "Ni", "Ni", "Ni", "Ni", "Ni", "Ni", "Ni", "Ni", "Sc", "Sc", "Sc", "Sc", "Sc", "Sc", "Sc", "Sc", "Sc", "Sc", "Ni", "Ni", "Ni", "Ni", "Ni", "Ni", "Ni", "Ni", "Ni", "Ni", "Sc", "Sc", "Sc", "Sc", "Sc", "Sc", "Sc", "Sc", "Sc", "Sc", "Ni", "Ni", "Ni", "Ni", "Ni", "Ni", "Ni", "Ni", "Ni", "Ni"], "cartesian_positions_angstrom": [[-2.136, -3.676, -17.886], [0.012, -5.926, -17.861], [0.039, -1.401, -17.805], [-4.362, -5.936, -17.88], [-4.31, -1.342, -17.798], [-4.402, -10.428, -17.78], [0.118, -10.359, -17.72], [-6.557, -3.759, -17.777], [-2.263, -8.079, -17.751], [-6.43, -8.143, -17.771], [-2.143, -10.115, -16.436], [-4.334, -3.894, -16.406], [-6.641, -1.599, -16.323], [-0.007, -8.056, -16.35], [-0.051, -3.637, -16.27], [-1.931, -1.521, -16.372], [-2.167, -5.637, -16.229], [-4.422, -8.592, -15.992], [-6.539, -5.862, -15.998], [-6.418, -10.744, -15.86], [-4.361, -1.643, -15.118], [-0.103, -5.831, -14.785], [-4.264, -6.107, -14.826], [-3.99, -10.896, -14.608], [-0.29, -10.982, -14.626], [-6.759, -8.428, -14.67], [-1.878, -8.353, -14.562], [0.03, -1.64, -14.526], [-6.161, -3.458, -14.413], [-2.496, -3.483, -14.447], [-4.249, -8.444, -13.471], [0.066, -4.015, -12.894], [-6.616, -6.014, -12.858], [-4.346, -4.463, -12.574], [1.973, -10.548, -12.581], [-6.745, -1.183, -12.455], [-1.984, -1.431, -12.498], [-2.136, -6.218, -12.367], [0.021, -8.187, -12.226], [-1.926, -10.574, -12.078], [-5.92, -8.174, -11.229], [0.04, -2.319, -10.849], [-2.037, -3.727, -9.478], [-6.65, -3.697, -9.455], [-0.017, -0.067, -9.345], [-2.182, -11.265, -9.418], [-0.033, -7.576, -9.376], [-4.336, -7.465, -9.221], [-6.582, -8.737, -8.334], [-0.0, -5.077, -8.398], [-2.155, -8.826, -8.405], [-4.354, -4.877, -8.491], [-6.466, -1.238, -8.401], [-2.25, -1.261, -8.408], [-6.519, -8.782, -5.757], [0.0, -5.018, -5.757], [-2.173, -8.782, -5.757], [-4.346, -5.018, -5.757], [-6.519, -1.255, -5.757], [-2.173, -1.255, -5.757], [-4.346, -7.528, -4.877], [-6.519, -3.764, -4.877], [0.0, -7.528, -4.877], [-2.173, -3.764, -4.877], [-4.346, 0.0, -4.877], [0.0, 0.0, -4.877], [-4.346, -7.528, -2.212], [-6.519, -3.764, -2.212], [0.0, -7.528, -2.212], [-2.173, -3.764, -2.212], [-4.346, 0.0, -2.212], [0.0, 0.0, -2.212], [-6.519, -8.782, -1.332], [0.0, -5.018, -1.332], [-2.173, -8.782, -1.332], [-4.346, -5.018, -1.332], [-6.519, -1.255, -1.332], [-2.173, -1.255, -1.332], [-6.519, -8.782, 1.332], [0.0, -5.018, 1.332], [-2.173, -8.782, 1.332], [-4.346, -5.018, 1.332], [-6.519, -1.255, 1.332], [-2.173, -1.255, 1.332], [-4.346, -7.528, 2.212], [-6.519, -3.764, 2.212], [0.0, -7.528, 2.212], [-2.173, -3.764, 2.212], [-4.346, 0.0, 2.212], [0.0, 0.0, 2.212], [-4.346, -7.528, 4.877], [-6.519, -3.764, 4.877], [0.0, -7.528, 4.877], [-2.173, -3.764, 4.877], [-4.346, 0.0, 4.877], [0.0, 0.0, 4.877], [-6.519, -8.782, 5.757], [0.0, -5.018, 5.757], [-2.173, -8.782, 5.757], [-4.346, -5.018, 5.757], [-6.519, -1.255, 5.757], [-2.173, -1.255, 5.757], [-6.476, -8.813, 8.386], [-0.064, -4.975, 8.454], [-2.199, -8.795, 8.402], [-4.34, -5.073, 8.495], [-6.524, -1.327, 8.45], [-2.157, -1.194, 8.373], [0.009, -7.523, 9.109], [-4.339, -7.594, 9.398], [0.021, -0.006, 9.342], [-4.354, -0.02, 9.26], [-2.238, -3.692, 9.366], [-6.527, -3.833, 9.368], [0.237, -8.202, 11.653], [-2.336, -2.502, 11.783], [-8.573, -0.088, 12.056], [-2.332, -11.163, 11.946], [-6.56, -4.121, 12.077], [-4.579, -8.344, 12.05], [-2.204, -6.044, 12.234], [-1.985, -8.58, 13.144], [-2.246, -0.205, 13.39], [0.343, -5.959, 13.294], [-4.804, -2.349, 13.413], [0.402, -2.385, 13.517], [-4.775, -6.016, 13.439], [-6.775, -8.864, 13.464], [-4.32, -10.798, 13.639], [-2.228, -4.032, 13.8], [-4.334, -8.35, 14.693], [-2.313, -6.508, 14.856], [-2.127, -11.181, 15.109], [-0.085, -9.166, 15.071], [-6.513, -1.636, 15.154], [-6.599, -6.805, 15.104], [2.054, -11.261, 15.045], [-0.241, -4.347, 15.268], [-4.228, -4.214, 15.284], [-2.159, -1.981, 15.288], [-6.579, -4.332, 16.281], [-2.308, -8.833, 16.4], [-0.103, -6.699, 16.456], [-4.383, -6.588, 16.586], [-6.5, -8.901, 16.563], [-4.396, -2.027, 16.648], [0.014, -2.062, 16.661], [-0.022, -11.102, 16.662], [-4.386, -10.996, 16.718], [-2.222, -4.358, 16.821], [-2.19, -2.048, 18.282], [-0.068, -8.855, 18.125], [-2.216, -11.071, 18.249], [-6.545, -1.969, 18.211], [-0.001, -4.37, 18.144], [-2.219, -6.68, 18.204], [-4.394, -8.828, 18.294], [2.16, -11.08, 18.308], [-4.447, -4.298, 18.163], [-6.604, -6.576, 18.068], [-4.376, -2.048, 19.79], [-2.219, -8.844, 19.708], [-4.401, -11.075, 19.843], [-0.03, -2.066, 19.801], [-2.214, -4.336, 19.815], [-4.414, -6.568, 19.723], [-6.575, -8.808, 19.758], [-0.017, -11.095, 19.803], [-6.57, -4.306, 19.63], [-0.046, -6.581, 19.672], [-2.164, -2.128, 21.378], [-0.072, -8.806, 21.212], [-2.208, -11.025, 21.273], [-6.561, -2.047, 21.356], [-0.045, -4.314, 21.34], [-2.22, -6.639, 21.269], [-4.375, -8.818, 21.383], [2.151, -11.038, 21.437], [-4.401, -4.338, 21.235], [-6.59, -6.551, 21.261]]}}], "notes_on_the_results": {"notes": ["in cells 1 and 2 the two interfaces together are rich in the semiconductor's anions, as the search could choose among a face's endings and add atoms; a real contact with fewer to draw on could have another barrier", "at electron barriers under 0.16 eV the Fermi level is inside r²SCAN's own conduction band, whose electrons may hold the barrier up", "in all of its cells the two crystals have mixed, so the interface isn't abrupt: the barrier there is that of the mixed layer found, and not of the contact's own crystal and face, and the interface energy includes the heat of that reaction, as far as this thin cell and short search let it go", "the search could add or remove atoms at the chemical potentials given, as if from a reservoir, and the interface energy includes what that gained; had the two crystals been their only source, with pure elements left over, the same cells would give −0.16 J/m², or less if those elements reacted in turn", "the calculated gap is 0.2 to 0.4 eV narrower than the measured one"]}, "run_times": ["structure search with the learned potential PET-MAD, 2 runs (87 to 180 atoms): 310 to 594 s each on 16 vCPUs (Intel Xeon).", "r²SCAN relaxation in our DFT code (87 atoms): 107 s on 16 vCPUs (AMD EPYC).", "r²SCAN single point in our DFT code (87 atoms): 574 s on 16 vCPUs (AMD EPYC).", "r²SCAN relaxation in our DFT code (180 atoms): 210 s on 60 vCPUs (AMD EPYC).", "r²SCAN single point in our DFT code (180 atoms): 301 s on 60 vCPUs (AMD EPYC)."]}